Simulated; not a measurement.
{"formula": "CuBO2", "space_group": "I-42d", "property": "point defect", "of": {"defect": "F on O's site"}, "method": {"name": "r²SCAN supercell at one k-point, searched from several starting structures in PBEsol, corrected for its size, and set against HSE06's band edges", "program": "VASP 6.6.1, with our DFT code for the band edges and the permittivity, and pydefect 0.10.1 for the correction"}, "notes": ["Charges from +1 to −1 were calculated, in a supercell of 104 atoms whose images lie 9.7 Å apart. There, at one mean-value k-point, away from Γ, VASP relaxed eleven defect structures with PBEsol, and then, with r²SCAN, the best at each charge that the defect held. A relaxation stops, often at its first step in the second functional, once it is predicted to gain under 4 meV more in the first or 8 meV in the second, and that gain is counted. One that runs out of steps may have up to 50 meV left. The size correction (after Kumagai and Oba) uses a static permittivity of 9.9 to 11.2 by axis.", "The remaining notes are on the crystal's structure and ground state.", "r²SCAN binds monovalent Cu in oxides too weakly against divalent Cu and the metal, by about 0.1 eV for each Cu atom in our test against measurement. So it makes Cu₂O unstable against CuO and Cu, though the real one is stable.", "r²SCAN puts Cu's and Ag's filled d levels too high, so such a compound's gap is typically 0.8 to 1.5 eV too narrow, and can close."], "caution": "Some of these results are doubtful; see the notes after them.", "structure": {"cell": {"a": 4.326, "c": 6.856}, "sites": [["Cu", "4a", 0, 0, 0], ["B", "4b", 0, 0, 0.5], ["O", "8d", 0.3694, 0.25, 0.125]], "relaxed_in": "r²SCAN", "starting_structure": "a guess, made by putting other elements into a known structure and scaling its cell"}, "values": {"host_band_gap_eV": 2.9, "stable_charges": [1, 0, -1], "transition_levels": [{"charges": "+1/0", "above_valence_band_eV": 2.36, "below_conduction_band_eV": 0.54}, {"charges": "0/-1", "above_valence_band_eV": 2.4, "below_conduction_band_eV": 0.5}], "formation_energy_with_fermi_level_at_valence_band_top_eV": {"+1": 0.16, "0": 2.52, "-1": 4.93}, "formation_energy_with_fermi_level_in_mid_gap_eV": 1.61, "growth_for_these_energies": {"favours_the_defect": "most", "chemical_potentials_from_elements_at_0_K_eV": {"F": -2.83, "O": -1.86}, "in_equilibrium_with": ["the phases into which the crystal would decompose, in its place", "elemental Cu", "solid CuB₂O₄ from the Materials Project", "solid BOF from our own calculations"]}, "unpaired_electrons": {"+1": 0, "0": 1, "-1": 0}}, "ground_state": {"method": "r²SCAN", "program": "our DFT code", "energy_above_hull_meV_per_atom": 232, "magnetic_order": "none"}, "notes_on_the_results": {"notes": ["Aligned by the mean electrostatic potential, HSE06's valence-band top lies 1.43 eV below r²SCAN's, and its conduction-band bottom 0.35 eV above r²SCAN's, whose gap is 1.12 eV with the supercell's settings. Unless it is said below, a deep level stays put while those edges move, so its depth changes by that edge's shift.", "At a charge of +1, it has 1 B at 1.47 Å and 2 Cu at 2.22 to 2.26 Å, where O had 2 B at 1.49 Å and 2 Cu at 2.11 Å (of which 1 B is now 2.32 Å away), and lies 0.3 Å off the site. At a charge of 0, with one unpaired electron and 41% of the atoms' spin on one Cu and one B, it has 1 B at 1.44 Å and 2 Cu at 2.17 to 2.24 Å, where O had 2 B at 1.49 Å and 2 Cu at 2.11 Å (of which 1 B is now 2.61 Å away), and lies 0.3 Å off the site, and one B atom has moved 0.8 Å away from the defect's site. At a charge of −1, it has 1 B at 1.42 Å and 2 Cu at 2.16 to 2.22 Å, where O had 2 B at 1.49 Å and 2 Cu at 2.11 Å (of which 1 B is now 2.68 Å away), and lies 0.4 Å off the site, and one B atom has moved 0.9 Å away from the defect's site.", "These energies put the crystal 232 meV per atom above its competing phases of other formulas, so it is taken as level with them, which narrows the chemical potentials' range or fixes them.", "At a charge of 0 the defect can capture a hole from the valence-band top, which frees 2.36 eV. Its luminescence isn't settled, since with the atoms held the charge of +1 didn't stay on the defect, so these numbers are only for information. The atoms then move, by 3.9 amu^½ Å in mass-weighted distance, and give 0.96 eV to phonons, so the emission peaks at 1.41 eV. Of that relaxation, 0.21 eV is the correction for the cell's size, mostly for the ions' polarisation beyond it. The motion and its forces are only those within the cell. By the forces that set off that motion, the phonons' mean energy is 48 meV, and so the Huang–Rhys factor is 20. That makes the band 0.51 eV wide at half its height in the cold, and 0.59 eV at 300 K. The two states' parabolas cross 0.52 eV up, which is the classical barrier to capture without light. Any error in HSE06's gap passes into these energies.", "F₂ and O₂ are taken as no richer than at 1000 K and 1 bar, and all else is at 0 K. No growth is in equilibrium with so unstable a crystal. Its own atoms' chemical potentials are on average 0.23 eV higher than those that are used, and one element's may be many times that, which would shift the formation energies, but not the levels.", "The charge 0 is stable by only 0.02 eV, which is within this method's error, so it may not be stable at all. Only the nearest neighbours are listed, so longer bonds may be left out. HSE06 often makes so wide a gap too narrow, by a few tenths of an eV or, in the widest, by over 2 eV, so levels may lie further from one edge or both than is given, and one just inside the true gap may be missed. The edges' error also passes into the formation energies of charged states, and of those with a shallow or localised carrier."], "on_the_method": {"known_error": "Twenty donors' levels were 0.15 eV from measured ones on average, but the seven deeper than 0.1 eV were 0.4 off and the worst 1.4; formation energies were 0.5 eV off for Schottky and Frenkel pairs, nearly all in halides, and a like calculation of neutral oxygen vacancies was 0.8 eV off."}}, "run_times": {"this_property": ["Our DFT code, r²SCAN single point (8 atoms, 128 k-points): 5 s on 4 vCPUs (AMD EPYC).", "Our DFT code, HSE06 single point with band energies (8 atoms, 245 k-points, bands at 1 k-point): 13 min on 16 vCPUs (AMD EPYC).", "Our DFT code, r²SCAN single point with band energies (8 atoms, 7×7×7 k-mesh, bands at 4 k-points): 8 s on 4 vCPUs (AMD EPYC).", "Our DFT code, r²SCAN DFPT Γ-point phonons, permittivity and Born charges with their ground state (8 atoms, 7×7×7 k-mesh, further k-points of its own for the field's response): 22 s on 16 vCPUs (AMD EPYC).", "pydefect, finite-size charge corrections, 11 runs: 2 to 3 s each on 4 vCPUs, summing to 24 s.", "Its runs, timed or not, include those on the perfect crystal, and any on an element, but not those behind its hull of competing phases."]}}